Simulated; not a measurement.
{"material": "amorphous W₄₅B₃₂Ta₂₃", "nominal_atomic_percent": {"B": 32.0, "Ta": 23.0, "W": 45.0}, "how_its_cells_were_made": "The learned potential PET-MAD-S 1.6 cooled 6 melts of about 100 atoms (starting temperature 4500 K) at 120 K/ps, with its pressure corrected to DFT's, to 45% of their starting temperature, and then to 300 K in a few ps. VASP, in r²SCAN at one k-point, without spin, then relaxed each glass's atoms and volume at 0 K. So fast a quench leaves more disorder than a real glass has, and the composition may really crystallise or unmix.", "cell": "Number 3 of 6. One cell's values scatter about the glass's.", "atoms_in_the_cell": {"B": 31, "Ta": 23, "W": 44}, "structure": {"method": "A learned potential's quench, relaxed in r²SCAN by VASP.", "cubic_cell_side_angstrom": 10.985, "positions_angstrom": {"B": [[9.45, 5.7, 1.05], [7.26, 1.46, 5.83], [8.68, 8.47, 5.95], [2.82, 0.93, 2.63], [7.91, 6.65, 8.65], [3.36, 1.02, 10.49], [2.17, 6.8, 2.62], [10.95, 2.43, 8.46], [6.96, 0.79, 8.05], [8.55, 9.25, 0.05], [4.63, 9.01, 10.79], [1.93, 8.34, 5.34], [10.71, 0.36, 10.57], [2.07, 5.84, 1.09], [0.3, 8.5, 8.51], [5.96, 6.11, 0.36], [4.97, 1.54, 0.32], [3.31, 3.12, 6.86], [6.59, 3.74, 8.84], [5.36, 9.16, 8.04], [6.93, 9.93, 8.16], [5.86, 4.09, 2.88], [10.63, 0.16, 5.78], [5.47, 10.0, 2.83], [3.79, 9.94, 7.89], [5.61, 1.72, 5.03], [9.42, 3.93, 1.1], [10.88, 9.36, 2.19], [3.92, 1.62, 5.94], [4.75, 7.22, 10.83], [0.27, 3.26, 4.26]], "Ta": [[10.9, 0.1, 8.23], [7.13, 0.38, 3.74], [8.8, 8.02, 1.95], [7.36, 5.55, 2.14], [9.42, 0.1, 1.59], [7.85, 2.62, 1.95], [2.33, 9.95, 9.7], [5.75, 8.04, 1.76], [3.41, 8.61, 3.32], [8.63, 2.41, 7.61], [7.37, 5.04, 7.02], [6.7, 8.28, 9.96], [4.27, 3.0, 9.44], [8.17, 4.64, 10.26], [4.22, 5.7, 2.11], [4.36, 3.81, 4.78], [2.23, 10.56, 6.18], [4.16, 8.38, 6.1], [9.51, 1.7, 4.4], [5.5, 10.84, 6.49], [9.68, 2.32, 10.42], [7.3, 3.51, 4.64], [5.71, 6.3, 4.53]], "W": [[10.41, 4.58, 8.44], [9.83, 4.37, 5.72], [0.36, 4.61, 0.24], [6.6, 8.82, 4.4], [9.87, 4.78, 3.1], [9.54, 6.96, 10.24], [10.92, 8.95, 6.21], [10.84, 9.15, 10.8], [4.02, 10.64, 1.22], [2.34, 2.23, 4.26], [6.71, 10.7, 0.97], [8.41, 10.64, 6.51], [2.97, 2.71, 1.21], [1.89, 3.97, 8.53], [3.41, 5.39, 10.41], [2.95, 6.38, 4.69], [3.05, 1.18, 8.07], [5.69, 2.56, 7.19], [8.46, 10.93, 9.61], [1.57, 4.53, 5.84], [1.39, 10.91, 1.18], [4.03, 5.39, 7.16], [4.11, 0.07, 4.21], [5.07, 2.0, 2.66], [9.01, 8.79, 8.37], [9.76, 6.69, 7.13], [1.73, 7.08, 7.2], [8.42, 6.56, 4.71], [0.07, 2.46, 2.05], [0.33, 6.89, 4.39], [5.63, 3.85, 0.56], [0.53, 2.2, 6.37], [1.65, 4.61, 2.98], [9.44, 9.64, 4.13], [1.34, 1.94, 10.19], [6.79, 7.87, 7.01], [5.23, 10.94, 9.49], [1.24, 6.8, 9.74], [0.77, 10.97, 3.73], [3.87, 7.81, 8.87], [0.25, 7.01, 1.59], [6.94, 2.0, 10.1], [5.75, 5.76, 9.1], [2.77, 8.03, 0.7]]}}, "density": {"method": "The volume that VASP's r²SCAN gave after the learned potential's quench.", "known_error": "Against 31 measured amorphous metals it was 3% high on average, and its root-mean-square error in a change was 9%.", "g_per_cm3": 15.8}, "resistivity": {"method": "Calculated by the Kubo–Greenwood formula, in r²SCAN without spin, by our plane-wave PAW DFT code, at 500 eV on a shifted 3×3×3 mesh. The formula's delta function is broadened to a half-width of 0.1 eV at 1/e of its height. The conductivity is averaged over the axes. The structure is VASP's relaxed one, with no thermal motion, so the temperature enters only by the Fermi function. Spin–orbit coupling, localisation beyond the cell, and a real sample's impurities, voids and surfaces are left out.", "known_error": "It narrowly missed our bar on 93 measured amorphous metals with under 40% of Mn, Fe and Co. It was about 10% low on average, and the root-mean-square error of the logarithm was 26% (32% among films), against 53% for one constant. By a split made afterwards, the 71 that are based on transition metals give 21% against 28%, with 83% of clearly different pairs in the right order, where our bar is 85%. All ten that measure over 300 µΩ cm came out at 0.4 to 0.7 of that. Only one of the 93 held nitrogen, and none was a boride or phosphide of an early transition metal.", "cautions": ["Some of these results are doubtful; see the notes after them."], "at_300_k_microohm_cm": 179.0, "at_other_broadenings_microohm_cm": {"0.05 eV": 190.0, "0.2 eV": 174.0, "0.4 eV": 165.0}, "notes_on_the_results": {"cautions": ["In this cell, the program found no broadening at which the conductivity is level at 300 K.", "Among the checked alloys that were calculated at 100 to 200 µΩ cm, one constant did as well as this method (22%), so a small difference from another such alloy may not be real."]}}, "density_of_states": {"method": "Our sums over the same levels, in r²SCAN without spin, by our plane-wave PAW DFT code, each broadened by exp(−x²/s²) with s = 0.15 eV, and counting both spins.", "known_error": "It wasn't checked against measurements. A measured Sommerfeld coefficient is larger than the bare one, by the electrons' coupling to vibrations and spins.", "at_the_fermi_level_per_ev_and_atom": 0.44}, "run_times": ["r²SCAN ground state and Kubo–Greenwood sums in our DFT code (98 atoms): 156 s on 16 vCPUs (AMD EPYC)."]}